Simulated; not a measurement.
{"formula": "V5P6O24Te", "space_group": "P1", "property": "magnetic moments under pressure", "method": {"name": "r²SCAN+U (U = 1 eV on V), from cells of slightly less and more volume with the shape and atoms relaxed, at 0 K", "program": "dft", "known_error": "In our tests of r²SCAN on three strongly magnetic metals, the net moment's fall with pressure was within 12% of the measured one in two of them, but three times too small in YFe₂, and in 29 crystals whose d ln m/d ln V was 1 or more, another meta-GGA found no magnetic order in half, and typically differed by a factor of two in the rest."}, "notes": ["The values leave out spin–orbit coupling.", "The remaining notes are on the crystal's structure and ground state.", "r²SCAN+U can choose the wrong magnetic order, or give one to a crystal that really has none.", "With a U, an order of the d orbitals can distort a crystal far more than it really does."], "caution": "Some of these results are doubtful; see the notes after them.", "structure": {"cell": {"a": 8.371, "b": 8.372, "c": 8.42, "alpha": 62.2, "beta": 62.3, "gamma": 62.28}, "sites": [["V", "1a", 0, 0, 0], ["V", "1a", 0.1409, 0.1382, 0.1419], ["V", "1a", 0.4903, 0.4936, 0.495], ["V", "1a", 0.6397, 0.6376, 0.6413], ["V", "1a", 0.7898, 0.7836, 0.7853], ["P", "1a", 0.0752, 0.692, 0.3911], ["P", "1a", 0.1921, 0.5969, 0.8917], ["P", "1a", 0.3926, 0.0747, 0.697], ["P", "1a", 0.5996, 0.8851, 0.1928], ["P", "1a", 0.6928, 0.3892, 0.0748], ["P", "1a", 0.89, 0.1891, 0.5982], ["O", "1a", 0.0348, 0.6315, 0.8273], ["O", "1a", 0.0562, 0.202, 0.3984], ["O", "1a", 0.078, 0.556, 0.3166], ["O", "1a", 0.0777, 0.8886, 0.238], ["O", "1a", 0.1588, 0.7552, 0.9539], ["O", "1a", 0.2046, 0.3953, 0.0558], ["O", "1a", 0.2386, 0.0785, 0.8914], ["O", "1a", 0.2395, 0.6192, 0.4635], ["O", "1a", 0.3188, 0.0724, 0.563], ["O", "1a", 0.3894, 0.5711, 0.7364], ["O", "1a", 0.3968, 0.0504, 0.2083], ["O", "1a", 0.4618, 0.242, 0.621], ["O", "1a", 0.5524, 0.8803, 0.7219], ["O", "1a", 0.561, 0.3159, 0.0663], ["O", "1a", 0.5685, 0.7275, 0.3895], ["O", "1a", 0.611, 0.4561, 0.2423], ["O", "1a", 0.6353, 0.8262, 0.0332], ["O", "1a", 0.7223, 0.5488, 0.881], ["O", "1a", 0.7328, 0.3853, 0.5707], ["O", "1a", 0.7546, 0.9462, 0.1679], ["O", "1a", 0.8311, 0.0283, 0.6305], ["O", "1a", 0.8796, 0.7151, 0.5493], ["O", "1a", 0.8894, 0.2347, 0.0772], ["O", "1a", 0.9523, 0.1561, 0.7555], ["Te", "1a", 0.2986, 0.2881, 0.2927]], "relaxed_in": "r²SCAN+U (U = 1 eV on V)", "starting_structure": "a calculated one from the Materials Project"}, "values": {"log_moment_slope_with_log_volume": 0.19, "hydrostatic_bulk_modulus_GPa": 116}, "ground_state": {"method": "r²SCAN+U", "program": "dft", "energy_above_hull_meV_per_atom": 84, "magnetic_order": "ferrimagnetic", "kind_of_order_is_decided_in_this_method": false}, "notes_on_the_results": {"notes": ["With 2% less and more volume (steps of 0.02 in ln V), and the shape and atoms relaxed, in the same magnetic order, the pressure changes by +2.45 and −2.19 GPa, which is a bulk modulus of 116 GPa. Each 1% of volume changes a by 0.44%, b by 0.43% and c by 0.43%, and the angles too.", "The integral of the spin density's size, which is 0.32 μB per atom, changes by −0.38% when squeezed and by +0.39% when stretched, so d ln m/d ln V is 0.19. The net moment doesn't change.", "Its elastic constants didn't settle whether the structure is mechanically stable, and these results are for it with its symmetry kept.", "The remaining notes are on the crystal's structure and ground state.", "The crystal's relaxation began in space group R3 with 36 atoms in the primitive cell, and didn't keep that symmetry.", "The magnetic order is undecided, since the lowest states are too close to rank with confidence.", "The ground state's Fermi level lies about 0.1 eV below a gap of about 1.1 eV, with 1 hole between them for every 36 atoms.", "The crystal comes out as a metal with its U, which suits insulators: a U favours moments, and an order of charges or orbitals that would open a gap can be missed."]}, "run_times": {"this_property": ["r²SCAN+U relaxation in a fixed cell, 11 runs (36 atoms, 6×6×6 k-mesh, spin-polarised): from 9.0 min (1 step) to 29 min (7 steps) on 16 vCPUs, summing to 2.9 h."]}}